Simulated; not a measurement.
{"formula": "K3Bi2ScSe6", "space_group": "C2/m", "property": "Bader charges", "method": {"name": "r²SCAN+rVV10, with Bader's analysis of the density", "program": "our DFT code", "known_error": "In our tests on over 100 crystals, our DFT code's and VASP's mean charges of an element differed by 0.01 e in the median, and by about 0.3 e at most, in perchlorates, where our DFT code's match a calculation with all the electrons."}, "notes": ["A Bader charge is not an oxidation state: in a salt it's usually smaller, and in an alloy it also counts how the atoms share the space.", "Our own script averages the atoms' charges, and gives any maximum of the density on a bond between two like atoms of a non-metal or metalloid to those atoms.", "The values leave out spin–orbit coupling.", "The remaining notes are on the crystal's structure and ground state.", "Without spin–orbit coupling, the gap in r²SCAN+rVV10 of a compound of Pb, Bi or Po can be far wider than the real one, as it is in PbTe and Bi₂Te₃.", "With spin–orbit coupling a gap in r²SCAN+rVV10 is usually too narrow, so it needn't be nearer the real one than the gap without."], "values": {"mean_charges_e": {"K": 0.79, "Bi": 1.2, "Sc": 1.83, "Se": -1.1}, "mean_basin_volumes_Å3": {"K": 21.4, "Bi": 23.6, "Sc": 11.2, "Se": 36.7}}, "structure": {"cell": {"a": 7.243, "b": 12.543, "c": 7.923, "beta": 107.78}, "sites": [["K", "2a", 0, 0, 0], ["K", "4g", 0, 0.327, 0], ["Bi", "4h", 0, 0.1658, 0.5], ["Sc", "2d", 0, 0.5, 0.5], ["Se", "4i", 0.2561, 0, 0.7095], ["Se", "8j", 0.226, 0.3429, 0.7071]], "relaxed_in": "r²SCAN+rVV10", "starting_structure": "a calculated one from the Alexandria database"}, "ground_state": {"method": "r²SCAN+rVV10", "program": "our DFT code", "energy_above_hull_meV_per_atom": 5, "magnetic_order": "none"}, "run_times": {"this_property": ["Our DFT code, r²SCAN+rVV10 single point with Bader charges (12 atoms, 5×5×5 k-mesh): 10 s on 16 vCPUs (Intel Xeon)."]}}